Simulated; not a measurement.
{"formula": "LiGe3SbTe5", "space_group": "R3m", "property": "refractive index and optical absorption", "method": {"name": "r²SCAN with spin–orbit coupling, by independent particles, with the shift that would give HSE06's gap without the coupling, and without excitons, local fields or phonons", "program": "dft", "known_error": "In our tests it missed 15 measured gaps of compounds of Tl, Pb or Bi by 0.4 eV on average, mostly too low, and eight refractive indices were 4% too high."}, "notes": ["Each transition is smeared by 0.1 eV, which limits how well an onset is placed.", "The onsets share the error of HSE06's gap. In our tests on 150 semiconductors to which it gave 1 to 4 eV, HSE06 missed the measured gap by 0.3 eV on average, and was up to about 1 eV too narrow in ionic ones.", "The remaining notes are on the crystal's structure and ground state.", "Without spin–orbit coupling, a narrow gap in r²SCAN+rVV10 of a compound of Sb, Te, Hg or Tl can be too wide as well as too narrow.", "With spin–orbit coupling a gap in r²SCAN+rVV10 is usually too narrow, so it needn't be nearer the real one than the gap without."], "values": {"refractive_index_at_long_wavelengths": 5.57, "electronic_permittivity": 31.0, "refractive_index_at_589_nm": 5.62, "refractive_index_at_589_nm_by_polarisation": {"across c": 4.98, "along c": 6.84}, "birefringence_at_long_wavelengths": 0.625, "birefringence_at_589_nm": 1.857, "abbe_number": null, "onset_of_direct_absorption_at_1_per_μm_eV": 0.8, "onset_above_band_gap_eV": 0.09, "onset_of_direct_absorption_at_10_per_μm_eV": 1.19, "direct_absorption_at_589_nm_per_μm": 100, "efficiency_of_an_ideal_solar_cell_0.5_μm_thick_by_direct_absorption_percent": 21.4}, "structure": {"cell": {"a": 4.221, "c": 53.179}, "sites": [["Li", "3a", 0, 0, 0], ["Ge", "3a", 0, 0, 0.1959], ["Ge", "3a", 0, 0, 0.397], ["Ge", "3a", 0, 0, 0.7962], ["Sb", "3a", 0, 0, 0.6009], ["Te", "3a", 0, 0, 0.1018], ["Te", "3a", 0, 0, 0.3032], ["Te", "3a", 0, 0, 0.5013], ["Te", "3a", 0, 0, 0.7025], ["Te", "3a", 0, 0, 0.9003]], "relaxed_in": "r²SCAN+rVV10", "starting_structure": "a calculated one from the Materials Project"}, "ground_state": {"method": "r²SCAN+rVV10", "program": "dft", "energy_above_hull_meV_per_atom": 33, "magnetic_order": "none"}, "notes_on_the_results": {"notes": ["Every transition is moved up by 0.21 eV, which without the coupling would make the least direct gap 1.07 eV, as in HSE06. The coupling narrows r²SCAN's least direct gap by 0.29 eV, to 0.57 eV, which the shift makes 0.79 eV. It narrows r²SCAN's band gap by 0.31 eV, and the same change turns the 1.02 eV in HSE06 into 0.71 eV.", "Some polarisation reaches 1 per μm at 0.79 eV, and at 1.07 eV all of them do, a spread of 0.28 eV. By axis, it is first reached at 0.79 eV across c and 1.07 eV along c.", "Up to 8 eV, the mean ε₂, smoothed by 0.1 eV, has peaks of 59 at 1.9 eV and 4.8 at 7.2 eV.", "Light of 589 nm lies above the direct gap, so the index there is the real part of a complex one, which we haven't tested and which can change fast with the wavelength. The mean index doesn't rise from 656 nm to 486, where it is 6.60 and 3.69, so it has no Abbe number.", "Sunlight (AM1.5G) offers 60.2 mA/cm² above the band gap of 0.71 eV, of which a film 500 nm thick on a mirror, with no reflection at its front, absorbs 54.0 by direct transitions. With only the radiative loss of a perfect absorber with that gap, a film's efficiency would be 21.4%.", "Without the coupling, by the same functional and shift, absorption would reach 1 per μm at 1.07 eV, which is 0.05 eV above its band gap of 1.02 eV; the spread between polarisations would be 0.09 eV; at 589 nm the absorption would be 106 per μm and the index 5.94; a film's efficiency would be 30.0%."]}, "run_times": {"this_property": ["r²SCAN single point, 2 runs (10 atoms): 9 s (49 k-points) and 9 s (169 k-points) on 4 vCPUs (Intel Xeon 6975P-C).", "r²SCAN single point with band energies, 4 runs (10 atoms, 100 k-points): from 16 s (bands at 31 k-points) to 39 s (bands at 24 k-points) on 4 vCPUs, summing to 1.7 min.", "HSE06 single point with band energies (10 atoms, 64 k-points, bands at 6 k-points): 1.8 min on 16 vCPUs (AMD EPYC).", "r²SCAN+SOC single point with band energies (10 atoms, 64 k-points, with a search for the band edges over many further k-points): 19 s on 16 vCPUs (Intel Xeon).", "r²SCAN+SOC single point with independent-particle optics (10 atoms, 169 k-points, 4,563-point k-mesh for the optics, 240 bands): 25 min on 16 vCPUs (Intel Xeon).", "r²SCAN single point with independent-particle optics (10 atoms, 169 k-points, 4,563-point k-mesh for the optics, 120 bands): 4.1 min on 16 vCPUs (Intel Xeon).", "r²SCAN single point with independent-particle optics (10 atoms, 169 k-points, 120 bands, k·p interpolation between the k-points): 67 s on 4 vCPUs (Intel Xeon).", "Together these used 8.4 vCPU-hours."]}}